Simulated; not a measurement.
{"formula": "MnIn(BO3)2", "space_group": "P-1", "property": "altermagnetism and spin splitting", "method": {"name": "r²SCAN+U (U = 1.7 eV on Mn)", "program": "dft", "known_error": "Its classing of a given order agreed with a second analysis for all 137 antiferromagnets in our tests, so it is as sure as the calculated order and structure."}, "notes": ["The remaining notes are on the crystal's structure and ground state.", "In our tests on oxides, the gap in r²SCAN with a U missed measured ones by 0.5 eV on average, and was about as often too wide as too narrow.", "r²SCAN+U can choose the wrong magnetic order, or give one to a crystal that really has none."], "structure": {"cell": {"a": 4.661, "b": 4.73, "c": 5.626, "alpha": 89.87, "beta": 66.55, "gamma": 62.04}, "sites": [["Mn", "1a", 0, 0, 0], ["In", "1g", 0, 0.5, 0.5], ["B", "2i", 0.4956, 0.7575, 0.2366], ["O", "2i", 0.2042, 0.0363, 0.2335], ["O", "2i", 0.2166, 0.2231, 0.7641], ["O", "2i", 0.4985, 0.4699, 0.2517]], "relaxed_in": "r²SCAN+U (U = 1.7 eV on Mn)", "starting_structure": "a calculated one from the Alexandria database"}, "values": {"is_altermagnet": false, "largest_spin_moment_within_a_sphere_μB": 3.42}, "ground_state": {"method": "r²SCAN+U", "program": "dft", "energy_above_hull_meV_per_atom": 10, "magnetic_order": "antiferromagnetic"}, "notes_on_the_results": {"notes": ["In the calculated order, spins are parallel out to 4.66 Å, and opposed in all of the Mn–Mn pairs at 4.73 Å and in all at 4.84 Å. The real crystal's pattern can be another.", "It isn't an altermagnet, since a translation takes one spin's atoms to the other's, which makes the two spins' bands the same at every k-point. None of the orders that were searched is one."]}}